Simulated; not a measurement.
{"formula": "Sc2AgAu4Al", "space_group": "R-3m", "property": "optical response and colour of a metal", "method": {"name": "r²SCAN", "program": "dft", "known_error": "In our tests on 21 metals, its reflectance near 633 nm missed the measured one by 4 percentage points in the median, but by 19 to 28 in copper, TiN and AuAl₂, and in an earlier test by 38 in VN."}, "notes": ["The spectrum is that of independent particles, without local fields or spin–orbit coupling. The free electrons' damping isn't calculated, but taken as 0.1 eV. The transitions between bands are smeared by 0.1 eV, and their lifetimes, which would smooth peaks and dips, are left out.", "A reflectance is a flat surface's at normal incidence, and the colour is that of its mirror reflection in daylight. They and ε are means over polarisations. The film is free-standing and has that mean ε, and the sunlight is AM1.5G. The sphere is far smaller than the wavelength, and a value for a range is a mean over photon energy.", "r²SCAN puts the filled d bands of Au too high, so any transitions from them begin too low, in a true metal by some tenths of an eV.", "The lowest plasmon is taken as the first energy at which ε₁ rises through zero with an ε₂ under 2, or under 5 if that zero is sharp. The strongest peak of energy loss can lie far higher. Over 8 eV ε₁ often grazes zero, so the plasmon can be many eV wide, and another zero could have counted. Its energy hasn't been tested against measurement."], "structure": {"cell": {"a": 4.653, "c": 22.815}, "sites": [["Sc", "6c", 0, 0, 0.2538], ["Ag", "3a", 0, 0, 0], ["Au", "6c", 0, 0, 0.1306], ["Au", "6c", 0, 0, 0.3821], ["Al", "3b", 0, 0, 0.5]], "relaxed_in": "r²SCAN", "starting_structure": "a calculated one from the Alexandria database"}, "values": {"unscreened_plasma_energy_of_free_electrons_eV": 5.24, "least_unscreened_plasma_energy_over_polarisations_eV": 5.1, "polarisation_of_plasmon_and_onset": "none, as they are those of the mean ε", "lowest_plasmon_eV": 11.48, "interband_onset_eV": null, "reflectance_percent": {"450 nm": 38, "550 nm": 53, "633 nm": 71, "650 nm": 74}, "permittivity_at_633_nm": {"ε1": -9.3, "ε2": 7.2}, "interband_ε2": {"0.5 eV": 130, "0.75 eV": 66, "1 eV": 44, "1.25 eV": 23, "1.5 eV": 14, "2 eV": 6.8, "3 eV": 8.4, "5 eV": 8.5}, "plasmonic_quality_−ε1/ε2_at_633_nm": 1.3, "colour_CIELAB": {"L*": 79, "a*": 7, "b*": 17, "C*": 19}, "sunlight_absorbed_by_an_opaque_piece_percent": 31, "daylight_through_a_10_nm_film_percent": 47, "width_of_hyperbolic_range_eV": 0.0, "absorption_of_a_small_sphere_in_water_um2_per_um3": {"400 to 700 nm": 28, "700 to 1350 nm": 2.9}, "mean_interband_ε2_from_800_to_2500_nm": 48}, "ground_state": {"method": "r²SCAN", "program": "dft", "energy_above_hull_meV_per_atom": 48, "magnetic_order": "none"}, "notes_on_the_results": {"notes": ["The free electrons' plasma energy is 5.24 eV (5.1 across c and 5.5 along c). The mean ε₁ first rises through zero at 2.78 eV, but with an ε₂ of 7.6 that is too damped to count as a plasmon. The lowest zero that is sharp, or has little loss, is the plasmon at 11.48 eV.", "Up to 8 eV, the mean ε₂ of the transitions between bands has a local peak of 11 at 4.2 eV. It is already over 1 at 0.3 eV, the lowest energy that is looked at, so no onset is given. A clear window, in which it stays under 1 just above the plasmon, is looked for only where the plasmon lies under 5 eV.", "At 633 nm, depending on the polarisation, it reflects 70% across c and 73% along c, a contrast of 3 points.", "Between 0.5 and 5 eV, a small sphere of it in water absorbs with its most prominent peak at 3.65 eV, where its cross-section for each volume is 38 μm² per μm³ and ε is 1.3 + 6.9i for the polarisation that absorbs most. By 5 eV that cross-section has risen further, to 58. The sphere's plasmon needs ε₁ near −3.5 and a small ε₂.", "From 4.26 eV to 5.10 eV, ε₁ is negative for one polarisation and positive for another, and that is the widest of several such stretches. But to count as hyperbolic it has to be larger in size than ε₂ in both, and no such range is 0.05 eV wide. Within that stretch it comes nearest at 4.68 eV, where ε is −1.6 + 8.6i across c and 1.0 + 9.0i along c."]}, "run_times": {"this_property": ["r²SCAN single point with independent-particle optics (8 atoms, 500 k-points, 114 bands, k·p interpolation between the k-points): 89 s on 4 vCPUs (AMD EPYC)."]}}